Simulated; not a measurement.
{"formula": "AgMgCrF6", "space_group": "P-31c", "property": "magnetic ordering temperature, exchange couplings and magnons", "method": {"name": "r²SCAN+U (U = 1 eV on Cr) fit to collinear orders' energies, with a classical Monte Carlo", "program": "The DFT code and UppASD 6.0.2", "known_error": "On oxides and fluorides with a U it was mostly too low, and came within a quarter of the measured ordering temperature for 7 of 9 in our first test but only 1 of 11 in a second, where it gave 0.1 to 2 times the measured one, and it was far too high for a ferromagnetic iodide."}, "notes": ["These values belong to the calculated collinear order, which may well not be the real one, and another order would have others.", "The couplings are from the energies of collinear orders, with the relaxed crystal held. 10 runs were made, in cells of up to 36 atoms. The k-meshes have 24 to 48 points.", "The Curie–Weiss temperature is much rougher than an ordering temperature, and can have the wrong sign where couplings compete.", "A coupling's neighbours are the number of such pairs that an atom of its first site has, on average.", "With the same couplings, quantum spins S would have mean-field and Curie–Weiss temperatures (S + 1)/S times as large as these classical ones.", "With a U the couplings and magnons may still be too strong. Classical spins order too low, which can hide that in the temperature.", "The remaining notes are on the crystal's structure and ground state.", "In our tests on five chlorides and bromides, the gap in r²SCAN with a U was up to 1.5 eV too narrow. We have tested no fluoride, whose gap may be several eV too narrow.", "r²SCAN+U can choose the wrong magnetic order, or give one to a crystal that really has none."], "caution": "The crystal's structure or ground state is in some doubt; see the notes after the results.", "structure": {"cell": {"a": 5.214, "c": 10.305}, "sites": [["Ag", "2b", 0, 0, 0], ["Mg", "2c", "1/3", "2/3", 0.25], ["Cr", "2d", "2/3", "1/3", 0.25], ["F", "12i", 0.0106, 0.3743, 0.6487]], "relaxed_in": "r²SCAN+U (U = 1 eV on Cr)", "starting_structure": "a calculated one from the Alexandria database"}, "values": {"curie_temperature_K": 0.82, "mean_field_temperature_K": 1.1, "curie_weiss_temperature_K": 1.1, "model_keeps_the_order": true, "magnon_bandwidth_meV": 0.26, "spin_wave_stiffness_meV_Å2": 0.84, "exchange_stiffness_pJ_per_m": 0.01, "mean_spins_with_what_they_induce_μB": {"Cr": 3.0}, "chief_couplings": [{"pair": "Cr–Cr", "distance_Å": 5.21, "neighbours": 6, "J_meV": 0.04}, {"pair": "Cr–Cr", "distance_Å": 5.97, "neighbours": 6, "J_meV": 0.01}, {"pair": "Cr–Cr", "distance_Å": 7.92, "neighbours": 6, "J_meV": 0.0}]}, "ground_state": {"method": "r²SCAN+U", "program": "dft", "energy_above_hull_meV_per_atom": 32, "magnetic_order": "ferromagnetic", "kind_of_order_is_decided_in_this_method": false}, "notes_on_the_results": {"notes": ["They are fitted to E = −Σ J e·e over pairs of unit vectors, so a positive J favours parallel spins. There are 3 couplings, out to 7.9 Å, which take in those of longer bonds. The fit misses the energies by 0.00 meV per spin, where those energies span 0.19 meV per spin.", "All of one atom's couplings add up to: Cr +0.28 meV.", "In the model this order is stable against every small turn, so no spiral, canting or other order lies lower.", "The magnons are from linear spin-wave theory without anisotropy. Their stiffness is the geometric mean of three principal values that run from 0.56 to 1.0 meV Å².", "The remaining notes are on the crystal's structure and ground state.", "The magnetic order is undecided, since the lowest states are too close to rank with confidence.", "The gap depends on the order: in r²SCAN+U and on the same k-points, another state, with opposed spins and no net moment, has a gap that is 0.12 eV wider."]}, "run_times": {"this_property": ["r²SCAN+U single point, 2 runs (18 atoms, 48 k-points, spin-polarised): 14 to 17 s each on 4 vCPUs (AMD EPYC).", "r²SCAN+U single point, 8 runs (36 atoms, spin-polarised): from 11 s to 15 s (both of those: 24 k-points) on 16 vCPUs (AMD EPYC), summing to 1.8 min.", "UppASD, classical Heisenberg Monte Carlo temperature scan with the model's ground state and spin waves (2 spins and 18 couplings per cell, supercells of some thousands of spins): 14 s on 16 vCPUs (Intel Xeon).", "Together these used 35 vCPU-minutes."]}}